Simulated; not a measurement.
{"formula": "La3TeI7", "space_group": "P3m1", "property": "relaxed structure and formation energy", "method": {"name": "r²SCAN+rVV10", "program": "our DFT code", "known_error": "On layered crystals in our tests, it missed measured formation enthalpies by 0.08 eV per atom and volumes by 1.9% on average. Its competing phases and elements may have used any of our builds. Put on one zero, their energies agreed within 0.13 meV per atom in nine of ten, but about one magnetic run in fifty ended in another state."}, "notes": ["A learned potential took the relaxation's first steps, and DFT finished it. No distortion of lower symmetry was looked for, except any that an order of spins or orbitals brings, so the crystal may be unstable against one.", "The values with spin–orbit coupling rest on a further run, with no atom moved. All the others leave it out. In our tests on six compounds, our DFT code and VASP differed by 0.01 eV per atom on average in the coupling's effect on the formation energy.", "The hull is built from a list of measured and predicted phases of these elements, in the same method. Most of those were relaxed by a learned potential and then loosely by DFT, which in a few left the potential's cell as it was.", "A label such as I1 counts that element's sites, in the structure's order.", "Our list of phases has no other structure of this formula, so none was compared.", "The gap of a halide in r²SCAN+rVV10 is typically 25 to 35% too narrow, by our tests.", "With spin–orbit coupling a gap in r²SCAN+rVV10 is usually too narrow, so it needn't be nearer the real one than the gap without."], "values": {"formation_energy_eV_per_atom": -1.694, "energy_above_hull_meV_per_atom": 96, "cohesive_energy_eV_per_atom": 4.0, "band_gap_eV": 2.68, "gap_is_direct": true, "least_direct_gap_eV": 2.68, "density_g_per_cm3": 4.7, "volume_Å3_per_atom": 45.97, "magnetic_order": "none", "formation_energy_with_spin_orbit_eV_per_atom": -1.68, "band_gap_with_spin_orbit_eV": 2.47, "least_direct_gap_with_spin_orbit_eV": 2.47, "dimensions_of_bonding": 2, "is_polar": true, "nearest_neighbours_Å": {"La–Te": 3.11, "La–I": 3.18}, "neighbours": {"La": "1 Te at 3.11 Å and 5 I (4 at 3.18 and 1 at 3.31 Å) [LaTeI₅ octahedron, angles 87 to 94°]", "Te": "3 La at 3.11 Å", "I1": "3 La at 3.31 Å", "I2": "2 La at 3.18 Å (96° apart)", "I3": "2 La at 3.18 Å (89° apart)"}, "lowest_mixture_of_other_formulas": [{"formula": "LaI3", "space_group": "Cmcm", "share_of_atoms": 0.849, "formation_energy_eV_per_atom": -1.773, "structure_is_from": "the Materials Project"}, {"formula": "La2Te3", "space_group": "Pnma", "share_of_atoms": 0.151, "formation_energy_eV_per_atom": -1.885, "structure_is_by_analogy": true}], "energy_above_that_mixture_meV_per_atom": 96}, "structure": {"cell": {"a": 9.173, "c": 6.939}, "sites": [["La", "3d", 0.162, 0.838, 0], ["Te", "1a", 0, 0, 0.2513], ["I", "1b", "1/3", "2/3", 0.7282], ["I", "3d", 0.4984, 0.5016, 0.2481], ["I", "3d", 0.8338, 0.1662, 0.7375]], "relaxed_in": "r²SCAN+rVV10", "before_relaxation": {"source": "a calculated one from the Alexandria database", "space_group": "P3m1", "cell": {"a": 9.389, "c": 7.509}, "sites": [["La", "3d", 0.1618, 0.8382, 0], ["Te", "1a", 0, 0, 0.2256], ["I", "1b", "1/3", "2/3", 0.7524], ["I", "3d", 0.4933, 0.5067, 0.2265], ["I", "3d", 0.8394, 0.1606, 0.7578]]}}, "notes_on_the_results": {"notes": ["Through its 1 Te and 5 I, La shares edges with 4 La.", "The strongest bonds, judged by their lengths, form layers, and the shortest contact between those is I–I at 4.24 Å.", "The formation energy is relative to double hcp La, trigonal Te and solid I₂.", "No moments survive from a start with parallel spins.", "The band gap is direct, at Γ."]}, "run_times": {"relaxation_and_ground_state": ["The learned potential PET-MAD, first guess at the structure, which DFT may not use (11 atoms): 15 s on 4 vCPUs (AMD EPYC).", "Our DFT code, r²SCAN+rVV10 single point, 2 runs (11 atoms): 21 s (18 k-points) and 60 s (36 k-points, spin-polarised) on 4 vCPUs (Intel Xeon).", "Our DFT code, r²SCAN+rVV10 relaxation, 2 runs (11 atoms): 15 s (96 k-points, 2 steps) and 28 s (36 k-points, 7 steps) on 16 vCPUs (Intel Xeon).", "Our DFT code, r²SCAN+rVV10 single point with band energies (11 atoms, 36 k-points, bands at 50 k-points): 9 s on 16 vCPUs (AMD EPYC).", "Our DFT code, r²SCAN+rVV10 single point with band energies (11 atoms, 36 k-points, bands at 5 k-points): 31 s on 4 vCPUs (Intel Xeon).", "Our DFT code, r²SCAN+rVV10+SOC single point with band energies, 2 runs (11 atoms, 18 k-points): 33 s (bands at 9 k-points) and 38 s (with a search for the band edges over many further k-points) on 16 vCPUs (Intel Xeon).", "Together these used 41 vCPU-minutes."]}}